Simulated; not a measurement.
{"formula": "Rb2CaCu2Cl6", "space_group": "C2/m", "property": "effective masses", "method": {"name": "r²SCAN+rVV10 without spin–orbit coupling or phonons, as the bare bands' conductivity masses, averaged over each edge's carriers at 300 K", "program": "The DFT code and BoltzTraP2 26.3.1", "known_error": "We have no test on bands as narrow as its holes', whose masses depend strongly on the functional, and whose real carriers often hop as small polarons, while in our tests the electrons' masses of 12 semiconductors were 8% off HSE06's."}, "notes": ["A carrier's mass is the harmonic mean over directions.", "The distance to the next band is the least at one k-point, among the states within 0.1 eV of the edge.", "Coordinates of k are in the reciprocal axes of the conventional cell.", "The remaining notes are on the crystal's structure and ground state.", "r²SCAN binds monovalent Cu in halides too weakly against divalent Cu and the metal, by 0.3 to 0.5 eV for each Cu atom in our tests against measurement. So it makes the real CuCl, CuBr and CuI unstable, and halides with less Cu too stable.", "r²SCAN+rVV10 puts Cu's and Ag's filled d levels too high, so such a compound's gap is typically 1 to 2 eV too narrow, and can close."], "values": {"electron_mass_mₑ": 0.52, "electron_masses_by_direction_mₑ": {"along b": 0.44, "along a": 0.52, "normal to the ab plane": 0.64}, "electron_density_of_states_mass_mₑ": 0.51, "effective_density_of_conduction_states_at_300_K_per_cm3": 9.1e+18, "conduction_bottom_at": "Γ", "distance_to_the_next_conduction_band_eV": 0.88, "hole_mass_mₑ": 4.5, "hole_masses_by_direction_mₑ": {"along b": 1.9, "at 16° from a": 9.7, "at 16° from the normal to the ab plane": 42}, "hole_density_of_states_mass_mₑ": 5.6, "effective_density_of_valence_states_at_300_K_per_cm3": 3.3e+20, "valence_top_at": "zone-boundary point k = (0, 0, 0.5)", "distance_to_the_next_valence_band_eV": 0.01}, "structure": {"cell": {"a": 12.698, "b": 7.311, "c": 7.489, "beta": 121.3}, "sites": [["Rb", "4i", 0.2326, 0, 0.7115], ["Ca", "2a", 0, 0, 0], ["Cu", "4i", 0.4478, 0, 0.2968], ["Cl", "4i", 0.2458, 0, 0.1628], ["Cl", "8j", 0.0465, 0.247, 0.3007]], "relaxed_in": "r²SCAN+rVV10", "starting_structure": "a calculated one from the Alexandria database"}, "ground_state": {"method": "r²SCAN+rVV10", "program": "dft", "energy_above_hull_meV_per_atom": 46, "magnetic_order": "none"}, "run_times": {"this_property": ["r²SCAN+rVV10 single point with band energies, 5 runs (11 atoms, 36 k-points): from 4 s (bands at 56 k-points) to 15 s (bands at 290 k-points) on 16 vCPUs, summing to 39 s.", "r²SCAN+rVV10 single point with band energies (11 atoms, 36 k-points, bands at 5 k-points): 11 s on 4 vCPUs (Intel Xeon).", "BoltzTraP2, band interpolation and Boltzmann transport (11 atoms, 6 bands, 513 irreducible k-points): 25 s on 4 vCPUs (AMD EPYC).", "Together these used 13 vCPU-minutes."]}}